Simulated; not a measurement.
{"molecule": "TaCl5(C2H4)", "what": "How pentachloro(ethylene)tantalum ionises, takes up an electron and breaks into ions, in the gas", "formula": "C2H4Cl5Ta", "ligands": {"C2H4": "ethylene"}, "about": "Each species is calculated as one molecule in vacuum, in its lowest form found. Molecules are chosen to fill series, and some have never been made.", "series": ["The ions of MCl5(C2H4), in the gas", "The ions of TaCl5L (L neutral), in the gas", "Ions by the loss of Cl from MCl5(C2H4), in the gas", "Ions by the loss of Cl from TaCl5L (L neutral), in the gas", "Ions by the loss of C2H4 from MCl5(C2H4), in the gas", "Ions by the loss of L from TaCl5L (L neutral), in the gas"], "method": {"program": "PySCF 2.15.1, with density fitting. Our own code converges most of its orbitals, by direct minimisation, moves the atoms, and does some of its sums in a faster order.", "structures": "Relaxed in ωB97X-D3(BJ) and def2-TZVP (def2-SVP on C and H past 12 atoms), with core potentials beyond Kr, and with diffuse s and p functions for an anion. Differences of its forces gave the harmonic vibrations. Hirshfeld's charges and spins rest on spherical, spin-restricted Hartree–Fock atoms in their ground configurations, with fractional fillings.", "search": "A neutral's shapes, conformers and spins were searched with the learned potential OrbMol-v2, and then with DFT. Each ion was relaxed in its likely spins, first in def2-SVP, from the neutral's structure, from forms that the potential proposed and, with up to 8 atoms, from stretched and bent ones. It's the lowest form that any start reached, even if its bonds changed. Other isomers weren't searched for, and may lie lower.", "energies": "Differences of single points on those structures, with all electrons and scalar relativity (X2C), in x2c-TZVPPall with diffuse s, p and d functions (on H, x2c-TZVPall with a diffuse s). Each electronic state is the lowest found in ωB97X-D3(BJ), and the other methods start from it. Open shells are unrestricted, and so is a singlet where that was found to lower it. The main method is ωB97M-V, whose VV10 term is added after convergence, and B2GP-PLYP is a double hybrid. Each species has the spin that is lowest in ωB97M-V, unless all three other functionals put another lower. PBE0, and r²SCAN more so, tend to spread a hole or an extra electron too widely, which makes such ions too stable. An anion counts only if it holds its electron, in ωB97M-V and at its own structure, since the energy of one that doesn't depends on the basis.", "shared_terms": "Every method's value includes the same spin–orbit shift, from two-component X2C with Boettger's screening, in a split-valence basis, with 30% exact and 70% non-collinear Slater exchange, whose spin part is scaled where a transition metal's spin would otherwise change. In tests that scaling itself lowered a state by up to 0.14 eV (2% of an ionisation energy), and which states had it isn't recorded. The shift can also miss much of a degenerate level's lowering, which matters most in small radicals of heavy metals. Adiabatic values and thresholds are for 0 K, with the same unscaled zero-point energies. Vertical ones have none. An affinity is positive where the anion lies below the neutral.", "neutrals_whose_search_was_refined_in_PBE0-D3(BJ)_in_dft": ["TaCl5(C2H4)", "TaCl5", "C2H4"]}, "checks_against_measurements": ["On 24 measured vertical ionisation energies of transition metals' compounds (d⁰ and d¹⁰ halides and oxides, metallocenes and two carbonyls), ωB97M-V is off by a mean of 0.22 eV (2.3%), which passes the limit of 5% that was set beforehand, as do its trends. It had no case like this one, so this counts as unchecked.", "On 23 measured adiabatic ionisation energies of transition metals' compounds (small oxides, carbonyls, Cp compounds and three monofluorides), ωB97M-V is off by a mean of 0.22 eV (2.9%), which passes the limit of 5% that was set beforehand, as do its trends. It had no case like this one, so this counts as unchecked.", "On 36 measured adiabatic electron affinities of transition metals' compounds (mostly oxides and carbonyls, with only two halides), ωB97M-V is off by a mean of 0.20 eV (9.8%), which passes the limit of 12% that was set beforehand, as do its trends. It had no case like this one, so this counts as unchecked.", "On 14 measured vertical detachment energies (two thirds of them of metal halides' closed-shell anions), ωB97M-V is off by a mean of 0.13 eV (2.7%), but that is too few to judge. It gave no value for 1 more. Its mean signed error is -2.0%, and its largest is 0.22 eV. Its differences between related molecules are 17% off, and 5 of the 5 that are clearly not zero have the right sign. The other methods' mean errors are PBE0-D3(BJ) 11.1% on 14, r²SCAN-D4 15.0% on 14, B2GP-PLYP-D3(BJ) 5.4% on 14, CCSD(T) 1.2% on 14.", "On 16 measured thresholds of dissociative ionisation (of halomethanes, three hydrides and three carbonyls), ωB97M-V is off by a mean of 0.25 eV (2.1%), which passes the limit of 3% that was set beforehand, as do its trends. It had no case like this one, so this counts as unchecked.", "Vertical affinities and the other thresholds have no check of their own."], "check_of_the_search": "120 of these molecules, of up to 25 atoms, were drawn at random and calculated again from other starts, with twice the search. Of 63 main-group ones, 59 kept their ionisation energies and adiabatic affinity within 0.05 eV (about 0.5% of an ionisation energy), and in 1 a value changed by over 0.2 eV or only one search found the ion. Of 57 with a transition metal, 54 kept their ionisation energies and adiabatic affinity within 0.05 eV (about 0.5% of an ionisation energy), and in none a value changed by over 0.2 eV or only one search found the ion.", "check_in_a_second_code": "Psi4 1.11 repeated ωB97M-V's single points for 56 small molecules drawn at random, from its own first guess and with no search for the electronic state. Of 99 adiabatic ionisation energies and affinities, 88 agree within 0.02 eV (about 0.2% of an ionisation energy, or 1% of an affinity), and 9 differ by over 0.1 eV. In 8 of those Psi4's total energies are the higher, as they would be if it stopped in a higher state. The median difference is 0.3 meV. ", "ionisation": {"vertical_ionisation_energy": {"eV": {"ωB97M-V": 10.72, "PBE0-D3(BJ)": 10.29, "r²SCAN-D4": 9.99, "B2GP-PLYP-D3(BJ)": 10.7}, "agreement": "They agree on its sign, and span 0.73 eV (7% of ωB97M-V's).", "of_which_eV": {"spin–orbit": -0.01}}, "adiabatic_ionisation_energy": {"the_ion_is": "rearranged", "eV": {"ωB97M-V": 9.35, "PBE0-D3(BJ)": 9.11, "r²SCAN-D4": 9.03, "B2GP-PLYP-D3(BJ)": 9.35}, "agreement": "They agree on its sign, and span 0.32 eV (3% of ωB97M-V's).", "of_which_eV": {"zero-point": -0.05, "spin–orbit": 0.0}}, "the_ion's_relaxation_from_the_neutral's_structure_in_ωB97M-V_eV": -1.33, "the_orbital_that_is_emptied_in_ωB97M-V": {"percent_on": {"C 2p": 52, "Cl 3p": 45}, "rms_radius_Å": 2.3, "without_that_electron_it_is_a": "doublet"}, "notes": ["TaCl5(C2H4)⁺ has 2 stretched or broken Ta–C bonds (3.83, 3.98 Å) and 1 new Cl–C contact at a bonding distance (1.98 Å).", "A spectrum is unlikely to show the adiabatic value, since that form is so unlike the neutral, and a barrier may lie between them."]}, "attachment": {"vertical_electron_affinity": {"eV": {"ωB97M-V": 2.4, "PBE0-D3(BJ)": 2.22, "r²SCAN-D4": 2.09, "B2GP-PLYP-D3(BJ)": 2.13}, "agreement": "They agree on its sign, and span 0.31 eV (13% of ωB97M-V's).", "of_which_eV": {"spin–orbit": 0.08}}, "adiabatic_electron_affinity": {"eV": {"ωB97M-V": 2.84, "PBE0-D3(BJ)": 2.71, "r²SCAN-D4": 2.67, "B2GP-PLYP-D3(BJ)": 2.61}, "agreement": "They agree on its sign, and span 0.23 eV (8% of ωB97M-V's).", "of_which_eV": {"zero-point": 0.02, "spin–orbit": 0.01}}, "anion's_vertical_detachment_energy": {"eV": {"ωB97M-V": 3.46, "PBE0-D3(BJ)": 3.32, "r²SCAN-D4": 3.22, "B2GP-PLYP-D3(BJ)": 3.22}, "agreement": "They agree on its sign, and span 0.24 eV (7% of ωB97M-V's).", "of_which_eV": {"spin–orbit": 0.02}}, "the_ion's_relaxation_from_the_neutral's_structure_in_ωB97M-V_eV": -0.49, "the_extra_electron's_orbital_in_the_relaxed_anion_in_ωB97M-V": {"percent_on": {"Ta 5d": 55, "Cl 3p": 23, "C 2p": 16, "beyond the free atoms' filled and partly filled shells": 5}, "rms_radius_Å": 1.9, "without_that_electron_it_is_a": "singlet"}}, "breaking": {"a_threshold_is": "The least energy that an electron has to bring, for two parts at rest in their lowest forms. An ion can appear later than that, since no barrier or rate of breaking is calculated, and attachment happens only at the molecule's resonances, which aren't calculated either. A negative threshold means that the step gives out energy. To break a bond into neutrals or an ion pair, an electron usually has to excite the molecule first, which can take several eV more than the energy given. Only the breaks that are listed were calculated, and another, such as one within a ligand or the loss of H2 or HX, may need less.", "breaks": [{"parts": [{"species": "TaCl4(C2H4)", "name": "tetrachloro(ethylene)tantalum", "spins": {"TaCl4(C2H4)": "doublet", "TaCl4(C2H4)⁺": "singlet", "TaCl4(C2H4)⁻": "singlet"}, "in_ωB97M-V_eV": {"adiabatic ionisation energy": 7.21, "adiabatic electron affinity": 3.2}}, {"species": "Cl", "name": "chlorine atom", "spins": {"Cl": "doublet", "Cl⁺": "triplet", "Cl⁻": "singlet"}, "in_ωB97M-V_eV": {"adiabatic ionisation energy": 12.99, "adiabatic electron affinity": 3.59}}], "thresholds": [{"bond dissociation energy at 0 K": "TaCl5(C2H4) → TaCl4(C2H4) + Cl", "eV": {"ωB97M-V": 3.39, "PBE0-D3(BJ)": 3.39, "r²SCAN-D4": 3.48, "B2GP-PLYP-D3(BJ)": 3.56}, "agreement": "They agree on its sign, and span 0.17 eV (5% of ωB97M-V's).", "of_which_eV": {"zero-point": -0.05, "spin–orbit": -0.05}}, {"dissociative ionisation": "e⁻ + TaCl5(C2H4) → TaCl4(C2H4)⁺ + Cl + 2 e⁻", "eV": {"ωB97M-V": 10.61, "PBE0-D3(BJ)": 10.55, "r²SCAN-D4": 10.59, "B2GP-PLYP-D3(BJ)": 10.57}, "agreement": "They agree on its sign, and span 0.06 eV (1% of ωB97M-V's).", "of_which_eV": {"zero-point": -0.03, "spin–orbit": -0.05}, "dissociation_energy_of_TaCl5(C2H4)⁺_into_these_in_ωB97M-V_eV": 1.25}, {"dissociative ionisation": "e⁻ + TaCl5(C2H4) → TaCl4(C2H4) + Cl⁺ + 2 e⁻", "eV": {"ωB97M-V": 16.38, "PBE0-D3(BJ)": 16.36, "r²SCAN-D4": 16.51, "B2GP-PLYP-D3(BJ)": 16.45}, "agreement": "They agree on its sign, and span 0.15 eV (1% of ωB97M-V's).", "of_which_eV": {"zero-point": -0.05, "spin–orbit": -0.03}, "dissociation_energy_of_TaCl5(C2H4)⁺_into_these_in_ωB97M-V_eV": 7.02}, {"dissociative attachment": "e⁻ + TaCl5(C2H4) → TaCl4(C2H4)⁻ + Cl", "eV": {"ωB97M-V": 0.2, "PBE0-D3(BJ)": 0.26, "r²SCAN-D4": 0.4, "B2GP-PLYP-D3(BJ)": 0.35}, "agreement": "They agree on its sign, and span 0.20 eV (100% of ωB97M-V's).", "of_which_eV": {"zero-point": -0.11, "spin–orbit": -0.06}, "dissociation_energy_of_TaCl5(C2H4)⁻_into_these_in_ωB97M-V_eV": 3.03}, {"dissociative attachment": "e⁻ + TaCl5(C2H4) → TaCl4(C2H4) + Cl⁻", "eV": {"ωB97M-V": -0.19, "PBE0-D3(BJ)": -0.13, "r²SCAN-D4": -0.09, "B2GP-PLYP-D3(BJ)": 0.05}, "agreement": "They leave its sign open, as one is within 0.05 eV of zero, and span 0.24 eV (126% of ωB97M-V's).", "of_which_eV": {"zero-point": -0.05, "spin–orbit": -0.01}, "dissociation_energy_of_TaCl5(C2H4)⁻_into_these_in_ωB97M-V_eV": 2.64}, {"ion pair": "e⁻ + TaCl5(C2H4) → TaCl4(C2H4)⁺ + Cl⁻ + e⁻", "eV": {"ωB97M-V": 7.02, "PBE0-D3(BJ)": 7.03, "r²SCAN-D4": 7.02, "B2GP-PLYP-D3(BJ)": 7.06}, "agreement": "They agree on its sign, and span 0.04 eV (1% of ωB97M-V's).", "of_which_eV": {"zero-point": -0.03, "spin–orbit": -0.01}}]}, {"parts": [{"species": "TaCl5", "name": "tantalum pentachloride", "spins": {"TaCl5": "singlet", "TaCl5⁺": "doublet", "TaCl5⁻": "doublet"}, "in_ωB97M-V_eV": {"adiabatic ionisation energy": 10.29, "adiabatic electron affinity": 2.74}}, {"species": "C2H4", "name": "ethylene", "spins": {"C2H4": "singlet", "C2H4⁺": "doublet"}, "in_ωB97M-V_eV": {"adiabatic ionisation energy": 10.23}, "notes": ["No form of C2H4⁻ was found that holds its electron and lies less than 1 eV above C2H4, in ωB97X-D3(BJ) and without zero-point energy."]}], "thresholds": [{"bond dissociation energy at 0 K": "TaCl5(C2H4) → TaCl5 + C2H4", "eV": {"ωB97M-V": 0.32, "PBE0-D3(BJ)": 0.31, "r²SCAN-D4": 0.27, "B2GP-PLYP-D3(BJ)": 0.36}, "agreement": "They agree on its sign, and span 0.09 eV (28% of ωB97M-V's).", "of_which_eV": {"zero-point": -0.09, "spin–orbit": 0.02}}, {"dissociative ionisation": "e⁻ + TaCl5(C2H4) → TaCl5⁺ + C2H4 + 2 e⁻", "eV": {"ωB97M-V": 10.61, "PBE0-D3(BJ)": 10.43, "r²SCAN-D4": 10.34, "B2GP-PLYP-D3(BJ)": 10.6}, "agreement": "They agree on its sign, and span 0.27 eV (3% of ωB97M-V's).", "of_which_eV": {"zero-point": -0.09, "spin–orbit": 0.0}, "dissociation_energy_of_TaCl5(C2H4)⁺_into_these_in_ωB97M-V_eV": 1.25}, {"dissociative ionisation": "e⁻ + TaCl5(C2H4) → TaCl5 + C2H4⁺ + 2 e⁻", "eV": {"ωB97M-V": 10.55, "PBE0-D3(BJ)": 10.52, "r²SCAN-D4": 10.43, "B2GP-PLYP-D3(BJ)": 10.63}, "agreement": "They agree on its sign, and span 0.20 eV (2% of ωB97M-V's).", "of_which_eV": {"zero-point": -0.15, "spin–orbit": 0.02}, "dissociation_energy_of_TaCl5(C2H4)⁺_into_these_in_ωB97M-V_eV": 1.2}, {"dissociative attachment": "e⁻ + TaCl5(C2H4) → TaCl5⁻ + C2H4", "eV": {"ωB97M-V": -2.42, "PBE0-D3(BJ)": -2.19, "r²SCAN-D4": -2.08, "B2GP-PLYP-D3(BJ)": -2.11}, "agreement": "They agree on its sign, and span 0.34 eV (14% of ωB97M-V's).", "of_which_eV": {"zero-point": -0.12, "spin–orbit": -0.08}, "dissociation_energy_of_TaCl5(C2H4)⁻_into_these_in_ωB97M-V_eV": 0.42}, {"ion pair": "e⁻ + TaCl5(C2H4) → TaCl5⁻ + C2H4⁺ + e⁻", "eV": {"ωB97M-V": 7.81, "PBE0-D3(BJ)": 8.02, "r²SCAN-D4": 8.09, "B2GP-PLYP-D3(BJ)": 8.17}, "agreement": "They agree on its sign, and span 0.36 eV (5% of ωB97M-V's).", "of_which_eV": {"zero-point": -0.18, "spin–orbit": -0.08}}]}], "notes": ["In ωB97M-V the lowest dissociative ionisation here is e⁻ + TaCl5(C2H4) → TaCl5 + C2H4⁺ + 2 e⁻, at 10.55 eV. Another is lower in PBE0-D3(BJ), r²SCAN-D4 and B2GP-PLYP-D3(BJ).", "In ωB97M-V the lowest dissociative attachment here is e⁻ + TaCl5(C2H4) → TaCl5⁻ + C2H4, at -2.42 eV. It's the lowest in the other methods too."]}, "structures": [{"species": "TaCl5(C2H4)", "spin": "singlet", "in_ωB97X-D3(BJ)": {"parts": [{"part": "Ta", "count": 1, "Hirshfeld_charge_e": 0.58}, {"part": "Cl", "count": 1, "distances_Å": {"Ta–Cl": 2.246}, "Hirshfeld_charge_e": -0.07}, {"part": "Cl", "count": 4, "distances_Å": {"Ta–Cl": 2.314}, "Hirshfeld_charge_e": -0.15}, {"part": "C2H4", "count": 1, "distances_Å": {"Ta–C": [2.905, 2.907]}, "Hirshfeld_charge_e": 0.09}], "angles_degrees": {"C2H4–Ta–Cl": [79, 85, 180], "Cl–Ta–Cl": [89, 95, 101, 157, 170]}, "zero_point_energy_eV": 1.672, "atoms_Å": "Ta 0.000 0.000 0.000; Cl -0.272 0.556 -2.159; Cl -1.952 -1.170 0.416; Cl -1.014 1.913 0.838; Cl 1.068 -2.013 -0.442; Cl 2.061 0.947 0.455; C 0.042 -0.137 2.902; C 0.647 -1.270 2.534; H 0.605 0.769 3.087; H -1.028 -0.098 3.069; H 0.089 -2.188 2.388; H 1.722 -1.320 2.407"}}, {"species": "TaCl5(C2H4)⁺", "spin": "doublet", "⟨S²⟩_in_ωB97M-V": 0.76, "starts_relaxed": {"by the learned potential": 19, "by DFT": 3}, "in_ωB97X-D3(BJ)": {"parts": [{"part": "Ta", "count": 1, "Hirshfeld_charge_e": 0.65, "Hirshfeld_spin": 0.01}, {"part": "Cl", "count": 3, "distances_Å": {"Ta–Cl": 2.233}, "Hirshfeld_charge_e": 0.0, "Hirshfeld_spin": 0.01}, {"part": "Cl", "count": 1, "distances_Å": {"Ta–Cl": 2.244}, "Hirshfeld_charge_e": -0.01, "Hirshfeld_spin": 0.0}, {"part": "Cl", "count": 1, "distances_Å": {"Ta–Cl": 2.61}, "Hirshfeld_charge_e": 0.06, "Hirshfeld_spin": 0.17}, {"part": "C2H4", "count": 1, "distances_Å": {"Ta–C": [3.825, 3.982]}, "Hirshfeld_charge_e": 0.31, "Hirshfeld_spin": 0.8}], "angles_degrees": {"C2H4–Ta–Cl": [36, 66, 69, 116, 147], "Cl–Ta–Cl": [80, 84, 86, 96, 97, 98, 116, 118, 122, 176]}, "zero_point_energy_eV": 1.625, "atoms_Å": "Ta 0.000 0.000 0.000; Cl -0.343 1.948 -1.035; Cl -1.694 -1.202 0.849; Cl -0.429 1.538 2.065; Cl 0.279 -1.230 -1.833; Cl 2.006 -0.362 0.906; C -0.749 0.502 3.717; C 0.331 -0.416 3.946; H -0.812 1.344 4.400; H -1.715 0.066 3.485; H 0.270 -1.439 3.595; H 1.239 -0.086 4.437"}}, {"species": "TaCl5(C2H4)⁻", "spin": "doublet", "⟨S²⟩_in_ωB97M-V": 0.75, "starts_relaxed": {"by the learned potential": 19, "by DFT": 3}, "in_ωB97X-D3(BJ)": {"parts": [{"part": "Ta", "count": 1, "Hirshfeld_charge_e": 0.43, "Hirshfeld_spin": 0.61}, {"part": "Cl", "count": 1, "distances_Å": {"Ta–Cl": 2.355}, "Hirshfeld_charge_e": -0.28, "Hirshfeld_spin": 0.04}, {"part": "Cl", "count": 2, "distances_Å": {"Ta–Cl": 2.418}, "Hirshfeld_charge_e": -0.31, "Hirshfeld_spin": 0.07}, {"part": "Cl", "count": 2, "distances_Å": {"Ta–Cl": 2.369}, "Hirshfeld_charge_e": -0.24, "Hirshfeld_spin": 0.0}, {"part": "C2H4", "count": 1, "distances_Å": {"Ta–C": [2.508, 2.508]}, "Hirshfeld_charge_e": -0.07, "Hirshfeld_spin": 0.21}], "angles_degrees": {"C2H4–Ta–Cl": [82, 93, 180], "Cl–Ta–Cl": [87, 90, 98, 164, 174]}, "zero_point_energy_eV": 1.653, "atoms_Å": "Ta 0.000 0.000 0.000; Cl -0.757 0.296 -2.211; Cl -2.026 -1.259 0.395; Cl -0.992 1.930 0.951; Cl 1.210 -2.011 -0.328; Cl 1.948 1.291 -0.622; C 1.331 0.056 2.124; C 0.212 -0.662 2.410; H 2.247 -0.428 1.811; H 1.381 1.120 2.315; H -0.665 -0.193 2.836; H 0.200 -1.742 2.332"}}], "run_times": ["ωB97X-D3(BJ) relaxations of a neutral species, with its vibrations, and its single points in four functionals and with spin–orbit coupling, and its ions at that structure, its Hartree–Fock orbitals and its dipole in small fields, in PySCF, 3 runs (6 to 12 atoms): 1,146 to 3,469 s each on 8 vCPUs (AMD EPYC, Intel Xeon).", "search over the ions' shapes, conformers and spins, with the learned potential OrbMol-v2, 4 runs (6 to 12 atoms): 25 to 81 s each on 4 vCPUs (AMD EPYC).", "ωB97X-D3(BJ) relaxations of a cation, with its vibrations, and its single points in four functionals and with spin–orbit coupling, in PySCF, 3 runs (6 to 12 atoms): 1,330 to 3,112 s each on 8 vCPUs (AMD EPYC, Intel Xeon).", "ωB97X-D3(BJ) relaxations of an anion, with its vibrations, and its single points in four functionals and with spin–orbit coupling, in PySCF, 3 runs (6 to 12 atoms): 1,270 to 2,667 s each on 8 vCPUs (AMD EPYC, Intel Xeon).", "search over shapes, conformers and spins, with the learned potential OrbMol-v2 (11 atoms): 61 s on 4 vCPUs (Intel Xeon).", "ωB97X-D3(BJ) relaxations of a neutral species, with its vibrations, and its single points in four functionals and with spin–orbit coupling, and its ions at that structure, its Hartree–Fock orbitals and its dipole in small fields, in PySCF, 2 runs (1 to 6 atoms): 20 to 58 s each on 4 vCPUs (AMD EPYC).", "ωB97X-D3(BJ) relaxations of a cation, with its vibrations, and its single points in four functionals and with spin–orbit coupling, in PySCF, 2 runs (1 to 6 atoms): 14 to 63 s each on 4 vCPUs (AMD EPYC).", "ωB97X-D3(BJ) relaxations of an anion, with its vibrations, and its single points in four functionals and with spin–orbit coupling, in PySCF (1 atoms): 13 s on 4 vCPUs (AMD EPYC).", "ωB97X-D3(BJ) relaxations of an anion, in PySCF (6 atoms): 246 s on 4 vCPUs (Intel Xeon)."]}